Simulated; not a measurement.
{"formula": "Ag2ZnCoF6", "space_group": "P2_1/c", "property": "effective masses", "method": {"name": "r²SCAN+U without spin–orbit coupling or phonons, as the bare bands' conductivity masses, averaged over each edge's carriers at 300 K", "program": "The DFT code and BoltzTraP2 26.3.1"}, "notes": ["A carrier's mass is the harmonic mean over directions.", "The distance to the next band is the least at one k-point, among the states within 0.1 eV of the edge.", "The masses are averaged over magnetic domains.", "The moments are held in their order, which a real crystal may have lost at 300 K. Another order, even of nearly the same energy, can halve or double a heavy mass.", "Values are capped at 50 mₑ. A heavier mass is only rough, and the interpolation's noise can make it far too light.", "These masses can depend strongly on the U, and with the same U two codes differed by a quarter in one of our tests. Real carriers in such a crystal may hop as small polarons, which are left out.", "The remaining notes are on the crystal's structure and ground state.", "In our tests on five chlorides and bromides, the gap in r²SCAN with a U was up to 1.5 eV too narrow. We have tested no fluoride, whose gap may be several eV too narrow.", "r²SCAN+U can choose the wrong magnetic order, or give one to a crystal that really has none."], "caution": "Some of these results are doubtful; see the notes after them.", "values": {"electron_mass_mₑ": 0.46, "electron_masses_by_direction_mₑ": {"at 2° from a": 0.45, "across that direction": 0.46}, "electron_density_of_states_mass_mₑ": 0.45, "effective_density_of_conduction_states_at_300_K_per_cm3": 7.6e+18, "distance_to_the_next_conduction_band_of_its_spin_eV": 1.79, "hole_mass_mₑ": "over 50", "hole_masses_by_direction_mₑ": {"normal to the ab plane": 34, "along b": "over 50", "along a": "over 50"}, "hole_density_of_states_mass_mₑ": 21, "effective_density_of_valence_states_at_300_K_per_cm3": 2.4e+21, "distance_to_the_next_valence_band_of_its_spin_eV": 0.0}, "structure": {"cell": {"a": 5.626, "b": 5.623, "c": 9.706, "beta": 125.62}, "sites": [["Ag", "4e", 0.2583, 0.0326, 0.7501], ["Zn", "2a", 0, 0, 0], ["Co", "2d", 0.5, 0, 0.5], ["F", "4e", 0.1641, 0.0183, 0.2489], ["F", "4e", 0.2608, 0.7172, 0.0458], ["F", "4e", 0.3241, 0.217, 0.0427]], "relaxed_in": "r²SCAN+U (U = 2.3 eV on Co)", "starting_structure": "a calculated one from the Alexandria database"}, "ground_state": {"method": "r²SCAN+U", "program": "dft", "energy_above_hull_meV_per_atom": 0, "magnetic_order": "antiferromagnetic"}, "notes_on_the_results": {"notes": ["Holes: 34.5 mₑ normal to the ab plane, 86 along b and 87 along a, with a harmonic mean of 58. Their density-of-states mass, with all bands and valleys, is 20.8 mₑ. At the edge's own wavevector, the next band of its spin lies 0.01 eV lower. Among the states within 0.1 eV of the edge, that vertical distance falls to zero.", "The magnetic cell is twice as large as the crystal's primitive cell. That folds the bands, so the next band can be the same one, brought from another wavevector."], "on_the_method": {"known_error": "We have no test on magnets or on bands as narrow as its holes', whose masses depend strongly on the functional and the U, and whose real carriers often hop as small polarons."}}, "run_times": {"this_property": ["r²SCAN+U single point with band energies, 9 runs (40 atoms, 96 k-points, spin-polarised): from 1.8 min (bands at 56 k-points) to 4.5 min (bands at 160 k-points) on 16 vCPUs (AMD EPYC), summing to 26 min.", "BoltzTraP2, band interpolation and Boltzmann transport (40 atoms, 42 bands, 498 irreducible k-points): 38 s on 4 vCPUs (Intel Xeon).", "Together these used 7.1 vCPU-hours."]}}